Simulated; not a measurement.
{"material": "amorphous Si₀.₈Hf₀.₂O₂ on SiGe", "family": "amorphous insulators on silicon, germanium and other cubic channels", "design": {"channel": "SiGe", "host": "Si", "guest": "Hf", "share": 0.2, "nitrogen": 0}, "what": "one periodic stack of amorphous Si₀.₈Hf₀.₂O₂ and SiGe(001), with two interfaces", "formula": "Hf9Ge44O106Si80", "method": "A stack is periodic, with two abrupt interfaces on SiGe(001), and has no native oxide, interlayer, hydrogen or fixed charge. The insulator has just enough extra anions to take the electrons of the faces' cut bonds. The channel is an unstrained, ordered cell of eight atoms, and not a random alloy. The insulator was melted and quenched between the faces by the learned potential PET-MAD, with every mass set to 25 u, under restraints that keep the channel whole, its back bonds free of anions, the anions apart and the film unpolarised. Then r²SCAN relaxed it for up to about eight steps at one k-point, with the channel's inner planes held, and lined up the two sides by the potentials at their atoms. The insulator's edges are medians over 6 cells of the glass alone, which PET-MAD quenched and r²SCAN relaxed. They are from PBE0 with 1/ε∞ of exact exchange, in one snapshot of PET-MAD's zero-point and 300 K vibrations. The channel's edges are HSE06's at r²SCAN's lattice, with the valence edge raised as spin–orbit coupling raises r²SCAN's. The code is our DFT code, but for the channel's lattice and spin–orbit shift and the glass's ε∞, which are VASP's.", "check_against_measurements": {"summary": "This method failed its check, against internal photoemission from one group on 12 channels and photoemission from seven groups on silicon. Between channels, a change in the insulator's conduction edge over the channel's valence edge was 0.68 eV off (root mean square), where 0.5 was allowed and predicting no change gives 0.70. A change of insulator was 0.69 eV off for electrons, against 0.64, and 0.87 for holes, against 0.92. Without silica, both were about twice as far off as predicting no change. Against internal photoemission, the conduction edges of insulators other than silica lay 0.5 eV too low on silicon, on average, and 0.5 eV too high on germanium. Barriers for holes were 0.7 eV too high on average, and Al₂O₃'s and HfO₂'s on silicon 0.9 to 2.3 eV too high. Nine of the alloy channels weren't compared, SiGe among them. The channel's gap, which the barrier for electrons subtracts, is unchecked, as are the density, the permittivity and the bonds.", "properties": {}}, "caveats": ["The potential feels no long-range field, and it sets where the ions near the interface end up, and so the interface's dipole. Melting eight pairs again in r²SCAN moved their mean barriers by up to 0.7 eV, and the standard errors leave that out.", "A stack has a gap if r²SCAN gives it over 0.3 eV at its one k-point. The others are averaged in, and the mean is unsound if they are the majority.", "By our own rule, a cell is partly crystallised if its cations' strongest Bragg peak is over half a perfect crystal's. Glassy ones have 0.15 to 0.4 of it, and some lie between.", "The hybrid's gaps of these glasses can miss those of real films by about 2 eV either way. Silica's is 9.9 eV against a measured 8.9 (Afanas'ev and Stesmans, 2000)."], "this_stack": {"electron_barrier_ev": 1.756, "hole_barrier_ev": 6.319, "r2scan_gap_at_one_k_point_ev": 0.493}, "mean_of_all_stacks": {"electron_barrier_ev": 3.393, "hole_barrier_ev": 4.682, "percent_with_a_gap": 90.0}, "partly_crystallised": false, "strongest_bragg_peak_of_the_cations": 0.191, "mean_atom_of_the_channel_faces": {"bonds_to_insulator_anions": 2.0, "bonds_to_insulator_cations": 0.0, "bonds_along_the_face": 0.0, "share_with_under_four_bonds": 0.062}, "largest_force_left_ev_angstrom": 0.098, "quench_ps": 13.8, "structure_from_learned_potential": {"lattice_angstrom": [[11.106, 0.0, 0.0], [0.0, 11.106, 0.0], [0.0, 0.0, 34.703]], "sites_fractional": [["Si", 0.986, 0.9862, 0.4065], ["Ge", 0.2884, 0.2744, 0.4105], ["Si", 0.0312, 0.5252, 0.3966], ["Ge", 0.2325, 0.7366, 0.3925], ["Si", 0.5283, 0.0167, 0.4075], ["Ge", 0.7377, 0.226, 0.4017], ["Si", 0.4888, 0.4876, 0.3939], ["Ge", 0.7713, 0.7846, 0.402], ["Si", 0.1325, 0.3716, 0.3636], ["Ge", 0.3896, 0.1239, 0.3654], ["Si", 0.1125, 0.8853, 0.3602], ["Ge", 0.3824, 0.6257, 0.3557], ["Si", 0.6266, 0.37, 0.3598], ["Ge", 0.8852, 0.1182, 0.3614], ["Si", 0.6242, 0.8876, 0.361], ["Ge", 0.8817, 0.6326, 0.3612], ["Si", 0.0063, 0.2507, 0.3225], ["Ge", 0.2508, 0.0066, 0.3231], ["Si", 0.0039, 0.7519, 0.3195], ["Ge", 0.2454, 0.4971, 0.3197], ["Si", 0.5026, 0.2485, 0.3206], ["Ge", 0.7505, 0.0043, 0.3199], ["Si", 0.5094, 0.7571, 0.3203], ["Ge", 0.7502, 0.5031, 0.3217], ["Si", 0.1223, 0.125, 0.28], ["Ge", 0.3778, 0.375, 0.28], ["Si", 0.1223, 0.625, 0.28], ["Ge", 0.3778, 0.875, 0.28], ["Si", 0.6223, 0.125, 0.28], ["Ge", 0.8778, 0.375, 0.28], ["Si", 0.6223, 0.625, 0.28], ["Ge", 0.8778, 0.875, 0.28], ["Si", 0.0027, 0.0, 0.24], ["Ge", 0.2472, 0.25, 0.24], ["Si", 0.0027, 0.5, 0.24], ["Ge", 0.2472, 0.75, 0.24], ["Si", 0.5027, 0.0, 0.24], ["Ge", 0.7472, 0.25, 0.24], ["Si", 0.5027, 0.5, 0.24], ["Ge", 0.7472, 0.75, 0.24], ["Si", 0.1223, 0.375, 0.2], ["Ge", 0.3778, 0.125, 0.2], ["Si", 0.1223, 0.875, 0.2], ["Ge", 0.3778, 0.625, 0.2], ["Si", 0.6223, 0.375, 0.2], ["Ge", 0.8778, 0.125, 0.2], ["Si", 0.6223, 0.875, 0.2], ["Ge", 0.8778, 0.625, 0.2], ["Si", 0.0027, 0.25, 0.16], ["Ge", 0.2472, 0.0, 0.16], ["Si", 0.0027, 0.75, 0.16], ["Ge", 0.2472, 0.5, 0.16], ["Si", 0.5027, 0.25, 0.16], ["Ge", 0.7472, 0.0, 0.16], ["Si", 0.5027, 0.75, 0.16], ["Ge", 0.7472, 0.5, 0.16], ["Si", 0.1223, 0.125, 0.12], ["Ge", 0.3778, 0.375, 0.12], ["Si", 0.1223, 0.625, 0.12], ["Ge", 0.3778, 0.875, 0.12], ["Si", 0.6223, 0.125, 0.12], ["Ge", 0.8778, 0.375, 0.12], ["Si", 0.6223, 0.625, 0.12], ["Ge", 0.8778, 0.875, 0.12], ["Si", 0.0032, 0.9968, 0.0812], ["Ge", 0.2487, 0.2474, 0.0788], ["Si", 0.0055, 0.4943, 0.0808], ["Ge", 0.2501, 0.7472, 0.0786], ["Si", 0.496, 0.004, 0.0807], ["Ge", 0.7507, 0.2481, 0.0795], ["Si", 0.5033, 0.4999, 0.0786], ["Ge", 0.7552, 0.7422, 0.082], ["Si", 0.1192, 0.3678, 0.0395], ["Ge", 0.3745, 0.1242, 0.0363], ["Si", 0.1101, 0.8648, 0.0411], ["Ge", 0.3815, 0.6253, 0.0365], ["Si", 0.6246, 0.372, 0.0401], ["Ge", 0.8838, 0.1185, 0.0406], ["Si", 0.6185, 0.8674, 0.0485], ["Ge", 0.8804, 0.6131, 0.042], ["Si", 0.0177, 0.2246, 0.9999], ["Ge", 0.2192, 0.0028, 0.0015], ["Si", 0.0157, 0.7179, 0.0006], ["Ge", 0.2281, 0.5121, 0.0007], ["Si", 0.5291, 0.226, 0.0002], ["Ge", 0.7288, 0.9994, 0.0084], ["Si", 0.5374, 0.7359, 0.0033], ["Ge", 0.7347, 0.5083, 0.9941], ["Si", 0.2516, 0.4533, 0.9105], ["Hf", 0.1701, 0.1612, 0.7701], ["O", 0.6801, 0.9996, 0.5915], ["O", 0.1699, 0.8304, 0.7354], ["O", 0.6577, 0.4432, 0.9537], ["O", 0.0069, 0.4771, 0.8449], ["O", 0.2703, 0.2848, 0.6389], ["Si", 0.2552, 0.8836, 0.7698], ["O", 0.063, 0.0625, 0.4342], ["O", 0.3747, 0.4868, 0.6249], ["O", 0.1193, 0.3674, 0.7496], ["O", 0.9278, 0.6422, 0.8954], ["Si", 0.8196, 0.0135, 0.6063], ["O", 0.1099, 0.1232, 0.9789], ["O", 0.441, 0.0682, 0.5874], ["Si", 0.5015, 0.7526, 0.7535], ["Hf", 0.7875, 0.8159, 0.7948], ["O", 0.7019, 0.8114, 0.8426], ["O", 0.2763, 0.2414, 0.7214], ["Si", 0.2561, 0.4322, 0.6446], ["Si", 0.8563, 0.3585, 0.6585], ["Si", 0.9668, 0.7897, 0.6327], ["O", 0.8885, 0.3624, 0.896], ["O", 0.7694, 0.631, 0.7137], ["O", 0.5759, 0.1193, 0.667], ["Si", 0.716, 0.1356, 0.678], ["Si", 0.5804, 0.1002, 0.5785], ["O", 0.5359, 0.8916, 0.6637], ["O", 0.0082, 0.6598, 0.7225], ["O", 0.5909, 0.3601, 0.8876], ["O", 0.0281, 0.293, 0.556], ["Hf", 0.1222, 0.0377, 0.9195], ["Si", 0.7612, 0.623, 0.6671], ["Si", 0.8574, 0.4132, 0.4597], ["O", 0.7977, 0.0055, 0.7878], ["O", 0.801, 0.2869, 0.4454], ["O", 0.254, 0.6358, 0.58], ["O", 0.2887, 0.2603, 0.4622], ["Si", 0.6501, 0.9406, 0.8585], ["O", 0.9467, 0.8683, 0.8207], ["Si", 0.4872, 0.014, 0.6843], ["O", 0.0732, 0.1088, 0.7136], ["O", 0.8838, 0.8873, 0.4192], ["O", 0.4034, 0.2588, 0.86], ["O", 0.8551, 0.6583, 0.7836], ["Si", 0.881, 0.2462, 0.9236], ["Si", 0.9047, 0.3721, 0.8497], ["O", 0.3571, 0.4403, 0.759], ["O", 0.607, 0.2379, 0.5965], ["O", 0.6279, 0.1201, 0.4195], ["O", 0.096, 0.699, 0.8484], ["O", 0.5316, 0.808, 0.9624], ["O", 0.8601, 0.7117, 0.6505], ["Si", 0.4876, 0.4854, 0.7778], ["Si", 0.0427, 0.8017, 0.7151], ["O", 0.5901, 0.9163, 0.9001], ["O", 0.1565, 0.4067, 0.5025], ["Si", 0.26, 0.3845, 0.7298], ["O", 0.045, 0.5307, 0.5557], ["O", 0.7867, 0.4109, 0.8252], ["O", 0.9499, 0.7685, 0.9612], ["O", 0.4587, 0.9355, 0.4358], ["Si", 0.6481, 0.6104, 0.4583], ["O", 0.385, 0.4485, 0.5054], ["O", 0.0639, 0.9393, 0.8734], ["O", 0.7383, 0.225, 0.9307], ["O", 0.7961, 0.4885, 0.6534], ["O", 0.0489, 0.8353, 0.6693], ["O", 0.9005, 0.2511, 0.7506], ["O", 0.7503, 0.509, 0.4619], ["O", 0.5903, 0.4003, 0.5355], ["O", 0.9326, 0.8778, 0.7345], ["O", 0.3848, 0.8223, 0.7697], ["O", 0.7365, 0.9431, 0.9609], ["Si", 0.5143, 0.7475, 0.664], ["Hf", 0.9146, 0.056, 0.7424], ["Si", 0.884, 0.6112, 0.7416], ["O", 0.9057, 0.3016, 0.6199], ["Si", 0.0375, 0.4122, 0.528], ["O", 0.6265, 0.8292, 0.7624], ["O", 0.3898, 0.4018, 0.4133], ["O", 0.6427, 0.6383, 0.0001], ["O", 0.6236, 0.1176, 0.0027], ["Hf", 0.9234, 0.0594, 0.8431], ["O", 0.9787, 0.3615, 0.686], ["O", 0.2431, 0.1066, 0.8878], ["O", 0.6311, 0.6664, 0.6533], ["O", 0.4935, 0.4428, 0.8222], ["O", 0.2725, 0.4437, 0.9565], ["O", 0.8931, 0.1051, 0.579], ["O", 0.1984, 0.3291, 0.8919], ["Si", 0.9813, 0.3584, 0.7322], ["Si", 0.286, 0.3402, 0.5008], ["O", 0.4992, 0.0174, 0.7302], ["O", 0.8949, 0.4656, 0.7481], ["O", 0.3477, 0.0386, 0.6734], ["O", 0.8531, 0.5558, 0.9612], ["O", 0.9199, 0.4131, 0.5016], ["O", 0.902, 0.8947, 0.6083], ["O", 0.4187, 0.7145, 0.6302], ["Si", 0.6492, 0.8517, 0.9373], ["O", 0.7109, 0.7364, 0.4473], ["Si", 0.4687, 0.3883, 0.8644], ["O", 0.7422, 0.0789, 0.7205], ["O", 0.0251, 0.0718, 0.7888], ["O", 0.604, 0.4354, 0.7551], ["Si", 0.1194, 0.5907, 0.5904], ["O", 0.5568, 0.5738, 0.424], ["O", 0.7358, 0.7396, 0.9256], ["O", 0.6432, 0.2076, 0.7852], ["O", 0.7555, 0.2765, 0.6801], ["O", 0.2944, 0.2565, 0.5403], ["O", 0.1725, 0.0908, 0.618], ["O", 0.9644, 0.4594, 0.4319], ["O", 0.945, 0.2841, 0.9641], ["O", 0.1371, 0.4882, 0.6245], ["O", 0.0476, 0.7073, 0.6053], ["Hf", 0.2047, 0.1344, 0.6729], ["O", 0.4762, 0.5855, 0.5645], ["Si", 0.3847, 0.6102, 0.5991], ["Si", 0.65, 0.2827, 0.5526], ["O", 0.9586, 0.1299, 0.9063], ["Si", 0.5018, 0.5112, 0.5248], ["O", 0.9341, 0.2365, 0.835], ["O", 0.5626, 0.9952, 0.8257], ["O", 0.5695, 0.6068, 0.4976], ["O", 0.1256, 0.6297, 0.9877], ["O", 0.1505, 0.5539, 0.9024], ["Si", 0.2626, 0.2298, 0.8639], ["Hf", 0.741, 0.3448, 0.7758], ["O", 0.3797, 0.4775, 0.8888], ["Si", 0.8627, 0.6758, 0.9356], ["O", 0.6085, 0.1509, 0.5345], ["O", 0.7676, 0.0274, 0.865], ["O", 0.2076, 0.2244, 0.821], ["Si", 0.6268, 0.3226, 0.9311], ["O", 0.5137, 0.2599, 0.9546], ["O", 0.4999, 0.6293, 0.7778], ["O", 0.25, 0.4595, 0.6905], ["O", 0.81, 0.0662, 0.65], ["O", 0.2739, 0.0262, 0.7644], ["O", 0.1902, 0.8681, 0.8111], ["O", 0.4784, 0.7174, 0.7084], ["Hf", 0.6149, 0.0393, 0.7727], ["Si", 0.0778, 0.8371, 0.8381], ["O", 0.13, 0.6246, 0.4114], ["Si", 0.9054, 0.2492, 0.5765], ["O", 0.2213, 0.9399, 0.9542], ["Si", 0.043, 0.5882, 0.8732], ["Hf", 0.2993, 0.1737, 0.5892], ["O", 0.7925, 0.3044, 0.5538]]}, "structure_after_r2scan": {"lattice_angstrom": [[11.106, 0.0, 0.0], [0.0, 11.106, 0.0], [0.0, 0.0, 34.703]], "sites_fractional": [["Si", 0.9868, 0.9866, 0.4037], ["Ge", 0.2832, 0.2793, 0.4068], ["Si", 0.0253, 0.5239, 0.3937], ["Ge", 0.2237, 0.7254, 0.3864], ["Si", 0.526, 0.0124, 0.4056], ["Ge", 0.7311, 0.2243, 0.3994], ["Si", 0.4879, 0.4858, 0.3927], ["Ge", 0.7746, 0.785, 0.4003], ["Si", 0.1283, 0.3706, 0.3624], ["Ge", 0.386, 0.1243, 0.3661], ["Si", 0.1131, 0.8836, 0.3588], ["Ge", 0.3868, 0.6261, 0.3545], ["Si", 0.6242, 0.3685, 0.3589], ["Ge", 0.8821, 0.1199, 0.3612], ["Si", 0.626, 0.8855, 0.3611], ["Ge", 0.8788, 0.6337, 0.3597], ["Si", 0.0033, 0.2492, 0.3214], ["Ge", 0.2516, 0.0062, 0.3223], ["Si", 0.0029, 0.7507, 0.3185], ["Ge", 0.2443, 0.4967, 0.3193], ["Si", 0.4992, 0.2467, 0.3203], ["Ge", 0.7499, 0.0029, 0.3194], ["Si", 0.5113, 0.7591, 0.3195], ["Ge", 0.7488, 0.5015, 0.3209], ["Si", 0.1223, 0.125, 0.28], ["Ge", 0.3778, 0.375, 0.28], ["Si", 0.1223, 0.625, 0.28], ["Ge", 0.3778, 0.875, 0.28], ["Si", 0.6223, 0.125, 0.28], ["Ge", 0.8778, 0.375, 0.28], ["Si", 0.6223, 0.625, 0.28], ["Ge", 0.8778, 0.875, 0.28], ["Si", 0.0027, 0.0, 0.24], ["Ge", 0.2472, 0.25, 0.24], ["Si", 0.0027, 0.5, 0.24], ["Ge", 0.2472, 0.75, 0.24], ["Si", 0.5027, 0.0, 0.24], ["Ge", 0.7472, 0.25, 0.24], ["Si", 0.5027, 0.5, 0.24], ["Ge", 0.7472, 0.75, 0.24], ["Si", 0.1223, 0.375, 0.2], ["Ge", 0.3778, 0.125, 0.2], ["Si", 0.1223, 0.875, 0.2], ["Ge", 0.3778, 0.625, 0.2], ["Si", 0.6223, 0.375, 0.2], ["Ge", 0.8778, 0.125, 0.2], ["Si", 0.6223, 0.875, 0.2], ["Ge", 0.8778, 0.625, 0.2], ["Si", 0.0027, 0.25, 0.16], ["Ge", 0.2472, 0.0, 0.16], ["Si", 0.0027, 0.75, 0.16], ["Ge", 0.2472, 0.5, 0.16], ["Si", 0.5027, 0.25, 0.16], ["Ge", 0.7472, 0.0, 0.16], ["Si", 0.5027, 0.75, 0.16], ["Ge", 0.7472, 0.5, 0.16], ["Si", 0.1223, 0.125, 0.12], ["Ge", 0.3778, 0.375, 0.12], ["Si", 0.1223, 0.625, 0.12], ["Ge", 0.3778, 0.875, 0.12], ["Si", 0.6223, 0.125, 0.12], ["Ge", 0.8778, 0.375, 0.12], ["Si", 0.6223, 0.625, 0.12], ["Ge", 0.8778, 0.875, 0.12], ["Si", 0.0012, 0.9982, 0.0812], ["Ge", 0.2463, 0.2492, 0.0784], ["Si", 0.0023, 0.4976, 0.0802], ["Ge", 0.2483, 0.7485, 0.0785], ["Si", 0.4946, 0.0045, 0.0803], ["Ge", 0.7469, 0.2515, 0.0795], ["Si", 0.5005, 0.5024, 0.0782], ["Ge", 0.7543, 0.7435, 0.0819], ["Si", 0.1155, 0.3693, 0.0381], ["Ge", 0.3719, 0.1262, 0.0351], ["Si", 0.1066, 0.8654, 0.0405], ["Ge", 0.3786, 0.6294, 0.0349], ["Si", 0.6214, 0.3759, 0.039], ["Ge", 0.8805, 0.1208, 0.0407], ["Si", 0.6189, 0.8689, 0.0478], ["Ge", 0.8755, 0.6142, 0.04], ["Si", 0.0112, 0.2256, 0.9989], ["Ge", 0.2171, 0.0022, 0.0014], ["Si", 0.0122, 0.721, 0.9996], ["Ge", 0.223, 0.5153, 0.9996], ["Si", 0.5263, 0.228, 0.0002], ["Ge", 0.7262, 0.0038, 0.0082], ["Si", 0.5369, 0.7392, 0.0023], ["Ge", 0.7329, 0.51, 0.9933], ["Si", 0.2398, 0.4602, 0.9083], ["Hf", 0.1524, 0.1653, 0.7681], ["O", 0.6694, 0.012, 0.5864], ["O", 0.1603, 0.8323, 0.7296], ["O", 0.6661, 0.4368, 0.9515], ["O", 0.9931, 0.4849, 0.843], ["O", 0.2539, 0.289, 0.6352], ["Si", 0.2385, 0.8881, 0.7653], ["O", 0.0686, 0.059, 0.4314], ["O", 0.3565, 0.4935, 0.6199], ["O", 0.1072, 0.3714, 0.7463], ["O", 0.92, 0.6548, 0.8929], ["Si", 0.8082, 0.0242, 0.602], ["O", 0.1018, 0.1238, 0.9771], ["O", 0.4333, 0.0915, 0.5874], ["Si", 0.484, 0.7551, 0.7517], ["Hf", 0.7697, 0.8214, 0.7947], ["O", 0.6837, 0.8164, 0.842], ["O", 0.2624, 0.2432, 0.7181], ["Si", 0.2415, 0.4362, 0.6411], ["Si", 0.8458, 0.37, 0.6542], ["Si", 0.945, 0.7966, 0.6293], ["O", 0.8826, 0.365, 0.8951], ["O", 0.7558, 0.6278, 0.7107], ["O", 0.5637, 0.1255, 0.6635], ["Si", 0.7039, 0.147, 0.6736], ["Si", 0.5727, 0.1191, 0.577], ["O", 0.525, 0.8954, 0.6612], ["O", 0.9934, 0.6653, 0.718], ["O", 0.5768, 0.3601, 0.8867], ["O", 0.0284, 0.2962, 0.5535], ["Hf", 0.1149, 0.0363, 0.9205], ["Si", 0.7451, 0.6301, 0.6641], ["Si", 0.8511, 0.4101, 0.457], ["O", 0.7773, 0.0001, 0.7807], ["O", 0.7972, 0.2833, 0.4431], ["O", 0.2294, 0.6512, 0.5803], ["O", 0.2805, 0.2644, 0.4593], ["Si", 0.6377, 0.9485, 0.8574], ["O", 0.9295, 0.8782, 0.8198], ["Si", 0.4767, 0.0196, 0.6811], ["O", 0.057, 0.1147, 0.7104], ["O", 0.8855, 0.8879, 0.4178], ["O", 0.3884, 0.2628, 0.857], ["O", 0.8425, 0.6693, 0.7799], ["Si", 0.8708, 0.2475, 0.9223], ["Si", 0.8923, 0.3795, 0.8491], ["O", 0.3468, 0.4373, 0.7563], ["O", 0.6167, 0.2485, 0.5975], ["O", 0.6249, 0.1178, 0.4177], ["O", 0.0828, 0.7047, 0.8438], ["O", 0.5289, 0.8177, 0.9621], ["O", 0.8322, 0.7343, 0.6498], ["Si", 0.4753, 0.4857, 0.7761], ["Si", 0.0311, 0.8063, 0.7099], ["O", 0.5852, 0.9302, 0.9], ["O", 0.1611, 0.4198, 0.5016], ["Si", 0.2491, 0.3858, 0.7266], ["O", 0.0328, 0.5321, 0.5526], ["O", 0.7724, 0.4191, 0.8251], ["O", 0.9476, 0.7744, 0.9598], ["O", 0.4602, 0.934, 0.4358], ["Si", 0.6472, 0.6095, 0.457], ["O", 0.3919, 0.4458, 0.5026], ["O", 0.0584, 0.9444, 0.871], ["O", 0.7283, 0.2206, 0.9257], ["O", 0.7897, 0.5017, 0.6472], ["O", 0.0371, 0.8368, 0.664], ["O", 0.8866, 0.258, 0.7474], ["O", 0.7417, 0.5018, 0.4637], ["O", 0.5862, 0.4274, 0.5434], ["O", 0.9244, 0.886, 0.7288], ["O", 0.3685, 0.8281, 0.7675], ["O", 0.7364, 0.9508, 0.9599], ["Si", 0.4979, 0.7521, 0.662], ["Hf", 0.8983, 0.0606, 0.739], ["Si", 0.8713, 0.6174, 0.7387], ["O", 0.9022, 0.3124, 0.6166], ["Si", 0.0372, 0.4146, 0.5245], ["O", 0.6088, 0.8294, 0.761], ["O", 0.3844, 0.4056, 0.4121], ["O", 0.6334, 0.6367, 0.9938], ["O", 0.6252, 0.1235, 0.9992], ["Hf", 0.9196, 0.069, 0.8443], ["O", 0.9632, 0.3746, 0.6837], ["O", 0.2302, 0.1138, 0.8885], ["O", 0.6109, 0.6652, 0.6517], ["O", 0.4831, 0.4435, 0.8204], ["O", 0.2605, 0.4489, 0.9538], ["O", 0.8849, 0.1154, 0.5755], ["O", 0.1844, 0.3383, 0.8882], ["Si", 0.9679, 0.3657, 0.7298], ["Si", 0.2856, 0.3446, 0.4974], ["O", 0.4878, 0.0233, 0.727], ["O", 0.8862, 0.4733, 0.7477], ["O", 0.3371, 0.0427, 0.6699], ["O", 0.8474, 0.5636, 0.9583], ["O", 0.9236, 0.4064, 0.4973], ["O", 0.8887, 0.904, 0.604], ["O", 0.4004, 0.7215, 0.6286], ["Si", 0.6454, 0.8621, 0.937], ["O", 0.7166, 0.7309, 0.4456], ["Si", 0.4567, 0.3904, 0.8631], ["O", 0.7299, 0.0912, 0.7161], ["O", 0.0059, 0.0794, 0.7864], ["O", 0.5942, 0.438, 0.7539], ["Si", 0.0979, 0.5943, 0.5885], ["O", 0.5557, 0.5718, 0.4232], ["O", 0.732, 0.7519, 0.9234], ["O", 0.6375, 0.2102, 0.7833], ["O", 0.7424, 0.2885, 0.6745], ["O", 0.2893, 0.2609, 0.5372], ["O", 0.1573, 0.0924, 0.616], ["O", 0.9513, 0.4627, 0.4283], ["O", 0.933, 0.2804, 0.9631], ["O", 0.1204, 0.492, 0.6224], ["O", 0.0124, 0.7016, 0.6025], ["Hf", 0.1915, 0.1351, 0.6702], ["O", 0.4494, 0.6069, 0.56], ["Si", 0.3631, 0.622, 0.5963], ["Si", 0.6472, 0.3031, 0.5536], ["O", 0.9501, 0.1331, 0.9033], ["Si", 0.4952, 0.5241, 0.5238], ["O", 0.9199, 0.2456, 0.8319], ["O", 0.5504, 0.0007, 0.8238], ["O", 0.5665, 0.6152, 0.4963], ["O", 0.1202, 0.6322, 0.9855], ["O", 0.1424, 0.5636, 0.8989], ["Si", 0.2483, 0.2333, 0.8629], ["Hf", 0.7318, 0.3505, 0.7757], ["O", 0.368, 0.482, 0.8861], ["Si", 0.8573, 0.6847, 0.9342], ["O", 0.5931, 0.179, 0.5338], ["O", 0.7586, 0.0339, 0.8595], ["O", 0.1921, 0.2183, 0.8198], ["Si", 0.6193, 0.3213, 0.9299], ["O", 0.5064, 0.2639, 0.9544], ["O", 0.4796, 0.6298, 0.775], ["O", 0.2405, 0.4616, 0.6873], ["O", 0.7976, 0.0771, 0.6457], ["O", 0.2549, 0.0308, 0.759], ["O", 0.1681, 0.875, 0.8056], ["O", 0.4602, 0.7239, 0.7063], ["Hf", 0.6001, 0.0437, 0.7706], ["Si", 0.0627, 0.8438, 0.8356], ["O", 0.1282, 0.6185, 0.4098], ["Si", 0.9018, 0.2587, 0.5732], ["O", 0.2197, 0.9424, 0.953], ["Si", 0.0324, 0.5968, 0.8708], ["Hf", 0.2802, 0.1778, 0.5856], ["O", 0.7904, 0.3182, 0.5506]]}, "definitions": "The barrier for holes is the channel's valence edge less the insulator's, and that for electrons is the insulator's conduction edge less the channel's. By our own rule, the glass's valence edge passes over one filled level for every 20 anions, which in oxides usually puts it 0.2 to 0.7 eV under the highest, and with nitrogen can put it further. Its conduction edge passes over up to as many empty levels that are spread over fewer than ten atoms.", "run_times": ["r²SCAN and HSE06 on the channel's crystal in our DFT code (8 atoms): 40 s on 16 vCPUs (AMD EPYC).", "melt, quench and vibrations of the glass with PET-MAD, 6 runs (105 atoms): 878 to 936 s each on 4 vCPUs (Intel Xeon).", "r²SCAN relaxation of the glass in our DFT code, 6 runs (105 atoms): 92 to 231 s each on 16 vCPUs (AMD EPYC, Intel Xeon).", "levels of the glass in our DFT code, once with HSE06 and twice with dielectric-dependent PBE0, 6 runs (105 atoms): 227 to 608 s each on 16 vCPUs (AMD EPYC, Intel Xeon).", "melt and quench of the insulator on the channel with PET-MAD, 10 runs (239 atoms): 597 to 1,427 s each on 16 vCPUs (AMD EPYC, Intel Xeon).", "r²SCAN relaxation of the stack in our DFT code, 10 runs (239 atoms): 244 to 1,088 s each on 16 vCPUs (AMD EPYC, Intel Xeon)."]}